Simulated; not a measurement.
{"material": "amorphous Si₆₁Y₃₉ oxynitride with 17% N", "nominal_atomic_percent": {"N": 10.62, "O": 51.84, "Si": 22.9, "Y": 14.64}, "how_its_cells_were_made": "The learned potential PET-MAD-S 1.6 cooled 6 melts of about 100 atoms (starting temperature 3900 to 4300 K) at 87 to 95 K/ps, with its pressure corrected to DFT's, to 45% of their starting temperature, and then to 300 K in a few ps. VASP, in r²SCAN+rVV10 without spin, then relaxed each glass's atoms and volume at 0 K. Springs kept the hot anions from pairing. So fast a quench leaves more disorder than a real glass has, and the composition may really crystallise or unmix.", "cells": 6, "density": {"method": "The volume that VASP's r²SCAN+rVV10 gave after the learned potential's quench.", "known_error": "It was 4% from the measured density (root mean square) in 45 oxide glasses and dense films.", "g_per_cm3": 3.73}, "thermal_conductivity": {"method": "Calculated by the harmonic theory of Allen and Feldman, in r²SCAN+rVV10 without spin, by our plane-wave PAW DFT code. That relaxed each cell's atoms again at its volume, to 0.003 eV/Å, and found its force constants by perturbation theory, at 500 eV and Γ. They were interpolated to 4×4×4 wavevectors, with the long-ranged forces of the Born charges. A mode's diffusivity sums its couplings to the others by the heat flux, and we gave that sum's delta function a Gaussian's standard deviation of 1.3 to 1.4 meV, which is four spacings of the lower half of the modes. The modes have Bose–Einstein statistics, and the structure is frozen at every temperature. Anharmonicity, the long free paths of sound waves, any electrons' heat and a film's interfaces are left out.", "known_error": "It usually reads low, and it failed its check on films. For about 55 bulk oxide glasses at room temperature, it gave a median 0.8 of the measured value, and 0.65 to 1.1 for eight in ten. About a quarter of those were measured as diffusivities, which we multiplied by our own heat capacities. For 19 oxide and nitride films the median was 0.8 too, but that range was 0.5 to 1.6, and it predicted the changes between one laboratory's films no better than assuming none. In–Zn and In–Ga–Zn oxides read 0.45 to 0.75, and no oxide of Hf or Zr could be checked. Other temperatures are nearly unchecked, and the cold values can be much lower still, as Si₃N₄'s was at 100 K.", "numerical_tests": "In tests on three to fourteen oxide cells each, other k-points, a higher cutoff or HSE06 moved the value at 300 K by under 2%. Twice the atoms moved Al₂O₃'s by 2%, and SiO₂'s by −1 ± 8%. VASP's force constants, with our own sum, agreed within 3% in two cells.", "at_300_k_w_per_m_k": 0.771, "its_standard_error_over_the_cells": 0.01, "by_cell_at_300_k_w_per_m_k": {"1": 0.738, "2": 0.799, "3": 0.736, "4": 0.798, "5": 0.786, "6": 0.768}, "thermal_diffusivity_at_300_k_mm2_per_s": 0.369, "by_temperature_w_per_m_k": {"100 K": 0.394, "150 K": 0.541, "200 K": 0.643, "250 K": 0.716, "300 K": 0.771, "400 K": 0.844, "500 K": 0.889, "600 K": 0.918}}, "minimum_thermal_conductivity": {"method": "Cahill and Pohl's formula, for comparison, with the speeds of sound from Voigt's averages of VASP's r²SCAN+rVV10 elastic constants. For those a learned potential proposed how the ions follow a strain.", "known_error": "For about 75 oxides and nitrides, the value at 300 K was a median 1.0 times the measured one, and 0.7 to 1.6 for eight in ten. Such cells' Young's moduli average about a fifth under the measured ones, so the speeds are probably a tenth low.", "longitudinal_and_transverse_speeds_km_per_s": [5.99, 3.32], "at_300_k_w_per_m_k": 1.1, "at_high_temperature_w_per_m_k": 1.3}, "thermodynamics": {"method": "Our harmonic sums over the same r²SCAN+rVV10 modes of our DFT code, at constant volume.", "known_error": "They weren't checked against measurements. They leave out anharmonicity, expansion, the glass transition and the configurational entropy.", "heat_capacity_j_per_g_k": {"100 K": 0.21, "150 K": 0.327, "200 K": 0.422, "250 K": 0.498, "300 K": 0.56, "400 K": 0.648, "500 K": 0.705, "600 K": 0.742}, "vibrational_entropy_at_300_k_j_per_k_and_mole_of_atoms": 16.0, "zero_point_energy_mev_per_atom": 89.4}, "vibrations": {"method": "Our sums over the same harmonic r²SCAN+rVV10 modes and Allen–Feldman diffusivities of our DFT code, with the cells pooled. A participation ratio is 1 where all atoms share a mode's energy equally.", "known_error": "They weren't checked against measurements. In four cells of various glasses, VASP's wavenumbers agreed within about 5 cm⁻¹ (root mean square). So small a cell describes the lowest band poorly, and overstates a localised mode's participation ratio.", "columns": ["per cent of the modes", "their mean diffusivity in mm²/s", "per cent of the conductivity at 300 K", "their mean participation ratio at Γ", "per cent of the infrared intensity at Γ, by the Born charges of every cell"], "by_wavenumber_per_cm": {"0 to 100": [5.8, 0.765, 18.1, 0.22, 0.7], "100 to 200": [15.3, 0.504, 30.6, 0.32, 3.6], "200 to 300": [14.6, 0.353, 19.0, 0.42, 6.9], "300 to 400": [12.9, 0.287, 12.2, 0.4, 7.4], "400 to 500": [12.2, 0.274, 9.5, 0.4, 10.7], "500 to 600": [8.7, 0.248, 5.2, 0.33, 7.7], "600 to 700": [4.6, 0.147, 1.3, 0.21, 4.6], "700 to 800": [5.0, 0.129, 1.0, 0.18, 6.8], "800 to 900": [5.5, 0.124, 0.8, 0.14, 15.4], "900 to 1000": [7.9, 0.18, 1.3, 0.17, 19.1], "1000 to 1100": [5.2, 0.213, 0.8, 0.13, 11.6], "1100 to 1200": [2.0, 0.156, 0.2, 0.06, 4.6], "1200 to 1300": [0.3, 0.041, 0.0, 0.02, 0.9]}}, "dielectric_response": {"method": "Perturbation theory in r²SCAN+rVV10 by our DFT code, on a shifted 2×2×2 mesh, with the ions' part from the harmonic modes at Γ. One soft mode can dominate that part in a cell, so these are medians over every cell.", "known_error": "These weren't themselves checked against measurements. In 356 oxide cells both constants were a median 2% above those of a method in VASP, whose static constant erred by about 25% against measured oxides. That one was 1.6 to 1.8 times too high for five of nine films with much La or Zr, and only 0.4 to 0.6 of the four highest measured constants, those of Nb₂O₅, SrTa₂O₆, LaLuO₃ and a bismuth borate.", "electronic_dielectric_constant": 3.25, "static_dielectric_constant": 11.0, "mean_born_charges_e": {"N": -2.31, "O": -1.99, "Si": 3.21, "Y": 3.71}}, "run_times": ["r²SCAN+rVV10 relaxation, perturbation theory with a field and Allen–Feldman sums in our DFT code, 6 runs (96 to 101 atoms): 387 to 607 s each on 16 vCPUs (AMD EPYC)."]}